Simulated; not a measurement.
{"formula": "Ca4HfN4", "space_group": "P-1", "property": "Bader charges", "method": {"name": "r²SCAN, with Bader's analysis of the density", "program": "our DFT code", "known_error": "In our tests on over 100 crystals, our DFT code's and VASP's mean charges of an element differed by 0.01 e in the median, and by about 0.3 e at most, in perchlorates, where our DFT code's match a calculation with all the electrons."}, "notes": ["A Bader charge is not an oxidation state: in a salt it's usually smaller, and in an alloy it also counts how the atoms share the space.", "Our own script averages the atoms' charges, and gives any maximum of the density on a bond between two like atoms of a non-metal or metalloid to those atoms.", "The values leave out spin–orbit coupling.", "The remaining notes are on the crystal's structure and ground state.", "The gap in r²SCAN is typically 20 to 30% too narrow, by our tests."], "structure": {"cell": {"a": 6.095, "b": 6.099, "c": 9.253, "alpha": 84.8, "beta": 70.78, "gamma": 68.45}, "sites": [["Ca", "2i", 0.0407, 0.2462, 0.4032], ["Ca", "2i", 0.2639, 0.2444, 0.9924], ["Ca", "2i", 0.3099, 0.7311, 0.8075], ["Ca", "2i", 0.4505, 0.2635, 0.5738], ["Hf", "2i", 0.1062, 0.7192, 0.2367], ["N", "2i", 0.0741, 0.4878, 0.802], ["N", "2i", 0.1848, 0.0155, 0.6159], ["N", "2i", 0.3029, 0.5141, 0.3779], ["N", "2i", 0.3061, 0.8459, 0.0477]], "relaxed_in": "r²SCAN", "starting_structure": "a calculated one from the Materials Project"}, "values": {"mean_charges_e": {"Ca": 1.43, "Hf": 2.13, "N": -1.97}, "mean_basin_volumes_Å3": {"Ca": 13.6, "Hf": 13.6, "N": 20.7}}, "ground_state": {"method": "r²SCAN", "program": "our DFT code", "energy_above_hull_meV_per_atom": 0, "magnetic_order": "none"}, "run_times": {"this_property": ["Our DFT code, r²SCAN single point with Bader charges (18 atoms, 140 k-points): 16 s on 16 vCPUs (AMD EPYC)."]}}